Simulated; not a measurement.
{"formula": "BaPd(SO4)2", "space_group": "C2/m", "property": "relaxed structure and formation energy", "method": {"name": "r²SCAN", "program": "dft", "known_error": "On oxides and halides in our tests, it missed measured formation enthalpies by 0.07 eV per atom and volumes by 1% on average. Its competing phases and elements may have used any of our builds. Put on one zero, their energies agreed within 0.13 meV per atom in nine of ten, but about one magnetic run in fifty ended in another state."}, "notes": ["A learned potential took the relaxation's first steps, and DFT finished it. No distortion of lower symmetry was looked for, except any that an order of spins or orbitals brings, so the crystal may be unstable against one.", "The hull is built from a list of measured and predicted phases of these elements, in the same method. Most of those were relaxed by a learned potential and then loosely by DFT, which in a few left the potential's cell as it was.", "In our tests the cohesive energies of 22 transition metals missed by 0.4 eV per atom on average, and a compound carries its elements' errors in proportion.", "A label such as O1 counts that element's sites, in the structure's order.", "Our list of phases has no other structure of this formula, so none was compared.", "In our tests on compounds of Rh, Ir, Pd, Pt or Au with oxygen or a halogen, the gap in r²SCAN was typically 30 to 50% narrower than HSE06's, which may itself be too wide."], "structure": {"cell": {"a": 10.408, "b": 5.069, "c": 8.14, "beta": 118.7}, "sites": [["Ba", "2a", 0, 0, 0], ["Pd", "2c", 0, 0, 0.5], ["S", "4i", 0.406, 0, 0.232], ["O", "4i", 0.285, 0, 0.2724], ["O", "4i", 0.3637, 0, 0.0317], ["O", "8j", 0.0027, 0.2606, 0.314]], "relaxed_in": "r²SCAN", "before_relaxation": {"source": "a calculated one from the Alexandria database", "space_group": "C2/m", "cell": {"a": 10.788, "b": 5.111, "c": 8.352, "beta": 119.21}, "sites": [["Ba", "2a", 0, 0, 0], ["Pd", "2c", 0, 0, 0.5], ["S", "4i", 0.4066, 0, 0.2297], ["O", "4i", 0.2842, 0, 0.2589], ["O", "4i", 0.3728, 0, 0.0354], ["O", "8j", 0.0003, 0.2598, 0.3141]]}}, "values": {"formation_energy_eV_per_atom": -1.736, "energy_above_hull_meV_per_atom": 25, "cohesive_energy_eV_per_atom": 4.63, "band_gap_eV": 1.62, "gap_is_direct": true, "least_direct_gap_eV": 1.62, "density_g_per_cm3": 3.84, "volume_Å3_per_atom": 15.7, "magnetic_order": "none", "dimensions_of_bonding": 3, "is_polar": false, "nearest_neighbours_Å": {"S–O": 1.45, "Pd–O": 2.02, "Ba–O": 2.72}, "neighbours": {"Ba": "10 O (2 at 2.72, 4 at 2.87 and 4 at 2.98 Å) [2 more O at 3.67 Å]", "Pd": "4 O at 2.02 Å [PdO₄ square, angles 82 to 98°]", "S": "4 O (1 at 1.45, 1 at 1.47 and 2 at 1.51 Å)", "O1": "1 S at 1.45 Å and 1 Ba at 2.72 Å", "O2": "1 S at 1.47 Å and 2 Ba at 2.98 Å", "O3": "1 S at 1.51 Å, 1 Pd at 2.02 Å (S–O–Pd 128°) and 1 Ba at 2.87 Å"}, "lowest_mixture_of_other_formulas": [{"formula": "BaSO4", "space_group": "Pnma", "share_of_atoms": 0.5, "formation_energy_eV_per_atom": -2.453, "structure_is_from": "the Materials Project"}, {"formula": "PdSO4", "space_group": "P4_2/m", "share_of_atoms": 0.5, "formation_energy_eV_per_atom": -1.07, "structure_is_from": "OQMD"}], "energy_above_that_mixture_meV_per_atom": 25}, "notes_on_the_results": {"notes": ["Through its 10 O, Ba shares edges with 2 Ba, 2 Pd and 4 S, and corners with 2 S. Through its 4 O, Pd shares edges with 2 Ba, and corners with 4 S. Through its 4 O, S shares edges with 2 Ba, and corners with 1 Ba and 2 Pd.", "The formation energy is relative to bcc Ba, fcc Pd (ferromagnetic in r²SCAN, unlike the real metal; the moments lower that metal by about 10 meV per Pd atom), orthorhombic S₈ and O₂ molecules.", "No moments survive from a start with parallel spins.", "The band gap is direct, at a point near k = (0.01, 0.5, 0.5). The valence bands are as high at the zone-boundary point k = (0.5, 0.5, −0.5), to within 0.01 eV. Here k is in the reciprocal axes of the conventional cell."]}, "run_times": {"relaxation_and_ground_state": ["The learned potential PET-MAD, first guess at the structure, which DFT may not use (12 atoms): 16 s on 4 vCPUs (AMD EPYC).", "r²SCAN single point, 2 runs (12 atoms): 13 s (200 k-points) and 14 s (60 k-points, spin-polarised) on 4 vCPUs (AMD EPYC).", "r²SCAN relaxation (12 atoms, 60 k-points, 6 steps): 8 s on 16 vCPUs (AMD EPYC).", "r²SCAN single point with band energies (12 atoms, 60 k-points, bands at 107 k-points): 10 s on 16 vCPUs (AMD EPYC).", "r²SCAN single point with band energies (12 atoms, 60 k-points, bands at 23 k-points): 14 s on 4 vCPUs (AMD EPYC).", "Together these used 8.6 vCPU-minutes."]}}